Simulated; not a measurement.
{"formula": "Mn2FeGaO6", "space_group": "P1", "property": "band gap", "method": {"name": "HSE06, without phonons or spin–orbit coupling", "program": "dft", "known_error": "In our tests on 44 magnetic insulators of 3d metals, HSE06 missed the measured gap, mostly an edge of absorption, by 0.7 eV on average, and was usually too wide."}, "notes": ["The least direct gap is taken within one spin.", "HSE06's band edges were sought on its k-mesh, at points where the ground state's bands lie at or near their edges, and where its own levels pointed to a narrower gap. So a place that symmetry doesn't fix is usually taken from those bands, and is only rough.", "HSE06 can hold up moments and open a false gap in a compound that is really a metal, as many with one d electron or a mixed valence are.", "Coordinates of k are in the reciprocal axes of the conventional cell.", "The remaining notes are on the crystal's structure and ground state.", "r²SCAN+U can choose the wrong magnetic order, or give one to a crystal that really has none."], "structure": {"cell": {"a": 5.02, "b": 5.072, "c": 5.347, "alpha": 64.99, "beta": 62.2, "gamma": 60.46}, "sites": [["Mn", "1a", 0, 0, 0], ["Mn", "1a", 0.4987, 0.4999, 0.4978], ["Fe", "1a", 0.7085, 0.7131, 0.8799], ["Ga", "1a", 0.1969, 0.2099, 0.3847], ["O", "1a", 0.1105, 0.4174, 0.685], ["O", "1a", 0.2822, 0.9218, 0.191], ["O", "1a", 0.3997, 0.7957, 0.7041], ["O", "1a", 0.592, 0.2897, 0.208], ["O", "1a", 0.807, 0.0916, 0.7152], ["O", "1a", 0.8877, 0.5823, 0.2224]], "relaxed_in": "r²SCAN+U (U = 1.7 eV on Mn and 2.5 eV on Fe)", "starting_structure": "a calculated one from the Alexandria database"}, "values": {"band_gap_eV": 1.78, "gap_type": "indirect", "valence_top_at": "near k = (−0.26, 0.35, 0.33)", "conduction_bottom_at": "near k = (0.64, 0.3, 0.33)", "least_direct_gap_eV": 1.81, "least_direct_gap_at": "near k = (0.67, 0.31, 0.33)", "sizes_of_the_largest_moments_within_atomic_spheres_μB": {"Fe": 3.95, "Mn": 3.36, "O": 0.13}}, "ground_state": {"method": "r²SCAN+U", "program": "dft", "energy_above_hull_meV_per_atom": 43, "band_gap_eV": 0.43, "magnetic_order": "ferrimagnetic"}, "notes_on_the_results": {"notes": ["At their nearest, the two edges' k-points lie 0.15 Å⁻¹ apart.", "Both edges belong to the majority spin."]}, "run_times": {"this_property": ["HSE06 single point with band energies (10 atoms, 4×4×4 k-mesh, bands at 3 k-points, spin-polarised): 50 s on 16 vCPUs (AMD EPYC)."]}}